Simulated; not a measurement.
{"formula": "ScTiPt2Cu2Al2", "space_group": "P-4m2", "property": "optical response and colour of a metal", "method": {"name": "r²SCAN", "program": "dft", "known_error": "In our tests on 21 metals, its reflectance near 633 nm missed the measured one by 4 percentage points in the median, but by 19 to 28 in copper, TiN and AuAl₂, and in an earlier test by 38 in VN."}, "notes": ["The spectrum is that of independent particles, without local fields or spin–orbit coupling. The free electrons' damping isn't calculated, but taken as 0.1 eV. The transitions between bands are smeared by 0.1 eV, and their lifetimes, which would smooth peaks and dips, are left out.", "A reflectance is a flat surface's at normal incidence, and the colour is that of its mirror reflection in daylight. They and ε are means over polarisations. The film is free-standing and has that mean ε, and the sunlight is AM1.5G. The sphere is far smaller than the wavelength, and a value for a range is a mean over photon energy. The dip is the lowest clear local minimum from 390 to 750 nm, and its place is only rough.", "r²SCAN puts the filled d bands of Cu too high, so any transitions from them begin too low, in a true metal by some tenths of an eV.", "The lowest plasmon is taken as the first energy at which ε₁ rises through zero with an ε₂ under 2, or under 5 if that zero is sharp. The strongest peak of energy loss can lie far higher. Over 8 eV ε₁ often grazes zero, so the plasmon can be many eV wide, and another zero could have counted. Its energy hasn't been tested against measurement."], "structure": {"cell": {"a": 4.373, "c": 6.208}, "sites": [["Sc", "1a", 0, 0, 0], ["Ti", "1c", 0.5, 0.5, 0.5], ["Pt", "2g", 0, 0.5, 0.2665], ["Cu", "2g", 0, 0.5, 0.7345], ["Al", "1b", 0.5, 0.5, 0], ["Al", "1d", 0, 0, 0.5]], "relaxed_in": "r²SCAN", "starting_structure": "a calculated one from the Open Quantum Materials Database"}, "values": {"unscreened_plasma_energy_of_free_electrons_eV": 3.55, "least_unscreened_plasma_energy_over_polarisations_eV": 3.49, "polarisation_of_plasmon_and_onset": "none, as they are those of the mean ε", "lowest_plasmon_eV": 15.54, "interband_onset_eV": null, "reflectance_percent": {"450 nm": 42, "550 nm": 47, "633 nm": 51, "650 nm": 53}, "permittivity_at_633_nm": {"ε1": -0.09, "ε2": 17}, "dip_in_reflectance": {"wavelength_nm": 400, "reflectance_percent": 38}, "interband_ε2": {"0.5 eV": 23, "0.75 eV": 8.2, "1 eV": 13, "1.25 eV": 39, "1.5 eV": 32, "2 eV": 16, "3 eV": 11, "5 eV": 13}, "plasmonic_quality_−ε1/ε2_at_633_nm": 0.01, "colour_CIELAB": {"L*": 74, "a*": 1, "b*": 6, "C*": 6}, "sunlight_absorbed_by_an_opaque_piece_percent": 48, "daylight_through_a_10_nm_film_percent": 29, "width_of_hyperbolic_range_eV": 0.0, "absorption_of_a_small_sphere_in_water_um2_per_um3": {"400 to 700 nm": 16, "700 to 1350 nm": 3.9}, "mean_interband_ε2_from_800_to_2500_nm": 22}, "ground_state": {"method": "r²SCAN", "program": "dft", "energy_above_hull_meV_per_atom": 29, "magnetic_order": "none"}, "notes_on_the_results": {"notes": ["The free electrons' plasma energy is 3.55 eV (3.6 across c and 3.5 along c). The mean ε₁ first rises through zero at 0.76 eV, but with an ε₂ of 11 that is too damped to count as a plasmon. The lowest zero that is sharp, or has little loss, is the plasmon at 15.54 eV.", "Up to 8 eV, the mean ε₂ of the transitions between bands has a local peak of 41 at 1.3 eV. It is already over 1 at 0.3 eV, the lowest energy that is looked at, so no onset is given. A clear window, in which it stays under 1 just above the plasmon, is looked for only where the plasmon lies under 5 eV.", "At 633 nm, by axis, ε is −0.51 + 17i across c and 0.75 + 18i along c.", "The absorption of a small sphere of it in water has no strong, clear peak between 0.5 and 5 eV, but rises to 37 μm² per μm³ by 5 eV. The sphere's plasmon needs ε₁ near −3.5 and a small ε₂.", "From 1.80 eV to 1.99 eV, ε₁ is negative for one polarisation and positive for another, and that is the widest of several such stretches. But to count as hyperbolic it has to be larger in size than ε₂ in both, and no such range is 0.05 eV wide. Within that stretch it comes nearest at 1.94 eV, where ε is −0.83 + 17i across c and 0.74 + 18i along c."]}, "run_times": {"this_property": ["r²SCAN single point with independent-particle optics (8 atoms, 490 k-points, 245-point k-mesh for the optics, 111 bands, k·p interpolation between the k-points): 63 s on 4 vCPUs (AMD EPYC)."]}}